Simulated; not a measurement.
{"formula": "Sc2ZnIn", "space_group": "P4/mmm", "property": "orbital make-up of the electronic states", "method": {"name": "r²SCAN, with Löwdin's projections of the states", "program": "our DFT code", "known_error": "In our tests on 61 crystals, our DFT code and VASP agreed within 0.05 eV on a centre and 1 point on a share nine times in ten, but another choice of orbitals often changes a share by 10 to 60% of itself, and typically moves a centre by 0.1 eV, or by 0.3 for an early metal's d and 0.7 for a metal's p."}, "notes": ["Our DFT code projects the states on free atoms' orbitals, made orthogonal by Löwdin's method, and our own script averages over energy, so counts and shares are approximate.", "A shell's centre is the mean energy of the middle 80% of its filled states, over all its element's atoms, and its marks are the means around their 10% and 90% points. Its count includes its share of the bonds, so a formally empty shell has one too.", "In our tests against measurement (in arXiv:1505.05245 and arXiv:2007.11150), r²SCAN put the d states of Zn and Cd 1.6 to 3.2 eV too high.", "Energies are from the Fermi level, and states are counted down to −17 eV. A shell may have gaps between its marks, so its centre is a mean and needn't be a level. Weight in a distant band can pull a mark far out, and the centre too.", "Densities of states are of both spins, and are converged to about 5%, except beside narrow peaks and in dips. Those at the Fermi level are averaged over about 0.1 eV, so beside a steep edge they take in its tail.", "The rest of the states lies in shells that aren't named, such as most elements' outer s, or in no orbital, as between the atoms. Most metals' empty p shells aren't projected on, so their neighbours' counts and shares take in part of that weight.", "The d shell of Sc is wide enough to take in part of the neighbours' states, so its weight in the filled states and at the Fermi level can be too high.", "These states are calculated without spin–orbit coupling, which would split In 5p."], "caution": "The crystal's structure or ground state is in some doubt; see the notes after the results.", "values": {"filled_shells": {"Sc 3d": {"electrons_per_atom": 2.0, "centre_eV": -1.58, "lower_mark_eV": -4.9, "upper_mark_eV": -0.2}, "Zn 3d": {"electrons_per_atom": 9.9, "centre_eV": -7.23, "lower_mark_eV": -7.3, "upper_mark_eV": -7.1}, "In 5s": {"electrons_per_atom": 1.2, "centre_eV": -6.16, "lower_mark_eV": -7.8, "upper_mark_eV": -3.4}, "In 5p": {"electrons_per_atom": 2.8, "centre_eV": -2.48, "lower_mark_eV": -5.6, "upper_mark_eV": -0.9}}, "states_at_the_fermi_level_per_eV_per_atom": 0.78, "mean_states_per_eV_per_atom_in_ranges_from_the_fermi_level": {"−1.5 to 0 eV": 0.59, "−0.3 to 0 eV": 0.73, "0 to 0.3 eV": 0.66, "0 to 1.5 eV": 0.99}, "shares_at_the_fermi_level_percent": {"Sc 3d": 84, "In 5p": 5, "Zn 3d": 1, "the rest": 9}, "states_at_the_fermi_level_per_eV_per_atom_of_its_element": {"Sc 3d": 1.31, "Zn 3d": 0.018, "In 5s": 0.01, "In 5p": 0.17}}, "structure": {"cell": {"a": 4.85, "c": 3.489}, "sites": [["Sc", "2e", 0, 0.5, 0.5], ["Zn", "1a", 0, 0, 0], ["In", "1c", 0.5, 0.5, 0]], "relaxed_in": "r²SCAN", "starting_structure": "a calculated one from the Alexandria database"}, "ground_state": {"method": "r²SCAN", "program": "our DFT code", "energy_above_hull_meV_per_atom": 35, "magnetic_order": "none"}, "notes_on_the_results": {"notes": ["Within 1.5 eV of the Fermi level the density of states, per eV and atom and averaged over about 0.1 eV, is highest (1.53) at +1.40 eV. Within 1.5 eV of the Fermi level it is lowest (0.35) at −0.70 eV.", "The remaining notes are on the crystal's structure and ground state.", "Another structure of this formula, one from Alexandria in space group P4/mmm too but with its atoms arranged differently, lies 32 meV per atom below the crystal."]}, "run_times": {"this_property": ["Our DFT code, r²SCAN single point with density of states (4 atoms, 640 k-points, 3,724-point k-mesh for the density of states): 16 s on 4 vCPUs (AMD EPYC)."]}}